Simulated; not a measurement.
{"formula": "Ga2SbS4", "space_group": "P4/nnc", "property": "band gap under pressure", "method": {"name": "r²SCAN, from cells of slightly less and more volume with the shape and atoms relaxed, at 0 K", "program": "dft", "known_error": "In our tests of r²SCAN on nine mostly stiff crystals without moments, the gap's dE/d ln V was on average 1.0 eV from the measured one and its dE/dP 7 meV per GPa, though a soft crystal's error per GPa can be many times that."}, "notes": ["The slopes leave out spin–orbit coupling, which can change them.", "The remaining notes are on the crystal's structure and ground state.", "The gap in r²SCAN is typically 20 to 30% too narrow, by our tests.", "With spin–orbit coupling a gap in r²SCAN is usually too narrow, so it needn't be nearer the real one than the gap without."], "caution": "Some of these results are doubtful; see the notes after them.", "structure": {"origin_choice": 2, "cell": {"a": 7.486, "c": 12.097}, "sites": [["Ga", "4c", 0.25, 0.75, 0.75], ["Ga", "4d", 0.25, 0.75, 0], ["Sb", "4e", 0.25, 0.25, 0.1241], ["S", "16k", 0.0847, 0.59, 0.6258]], "relaxed_in": "r²SCAN", "starting_structure": "a guess, made by putting other elements into another crystal's structure, and relaxing or resizing it with learned potentials"}, "values": {"gap_slope_with_pressure_meV_per_GPa": -15.3, "gap_slope_with_log_volume_eV": 0.37, "least_direct_gap_slope_with_log_volume_eV": -0.96, "hydrostatic_bulk_modulus_GPa": 24.4}, "ground_state": {"method": "r²SCAN", "program": "dft", "energy_above_hull_meV_per_atom": 0, "band_gap_eV": 2.55, "band_gap_with_spin_orbit_eV": 2.38, "magnetic_order": "none"}, "notes_on_the_results": {"notes": ["With 2% less and more volume (steps of 0.02 in ln V), and the shape and atoms relaxed, the pressure changes by +0.51 and −0.46 GPa, which is a bulk modulus of 24.4 GPa. Each 1% of volume changes a by 0.41% and c by 0.17%.", "The r²SCAN gap changes by −7 meV when squeezed and by +8 meV when stretched, so dE/d ln V is 0.37 eV and dE/dP is −15.3 meV per GPa.", "The least direct gap changes by +18 meV when squeezed and by −20 meV when stretched, so its dE/d ln V is −0.96 eV and its dE/dP is 39.2 meV per GPa.", "A slope of under 1 eV in the volume is within the method's error, so even its sign is unsure."]}, "run_times": {"this_property": ["r²SCAN relaxation in a fixed cell, 5 runs (28 atoms, 75 k-points): from 11 s (1 step) to 28 s (4 steps) on 16 vCPUs (AMD EPYC), summing to 96 s.", "r²SCAN single point with band energies, 3 runs (28 atoms, 18 k-points, bands at 23 k-points): 10 to 14 s each on 16 vCPUs (AMD EPYC), summing to 35 s.", "Together these used 35 vCPU-minutes."]}}